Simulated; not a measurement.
{"formula": "RbMn3O6", "space_group": "C2/m", "property": "band gap", "method": {"name": "HSE06, without phonons or spin–orbit coupling", "program": "dft", "known_error": "In our tests on 44 magnetic insulators of 3d metals, HSE06 missed the measured gap, mostly an edge of absorption, by 0.7 eV on average, and was usually too wide."}, "notes": ["Whether the gap is direct is judged in the zone of the magnetic cell, which is twice as large as the crystal's primitive cell and folds its bands.", "Excitations within a partly filled d shell can absorb light far below this gap.", "The remaining notes are on the crystal's structure and ground state.", "r²SCAN+U can choose the wrong magnetic order, or give one to a crystal that really has none."], "structure": {"cell": {"a": 5.135, "b": 8.564, "c": 7.071, "beta": 106.46}, "sites": [["Rb", "2a", 0, 0, 0], ["Mn", "2d", 0, 0.5, 0.5], ["Mn", "4h", 0, 0.1651, 0.5], ["O", "4i", 0.1907, 0, 0.6538], ["O", "8j", 0.2278, 0.3316, 0.6403]], "relaxed_in": "r²SCAN+U (U = 1.7 eV on Mn)", "starting_structure": "a calculated one, made by putting other elements into a structure from the Materials Project or the Crystallography Open Database and relaxing it with the learned potential PET-OMat"}, "values": {"band_gap_eV": 2.58, "gap_type": "indirect", "least_direct_gap_eV": 2.7, "sizes_of_the_largest_moments_within_atomic_spheres_μB": {"Mn": 3.36}}, "ground_state": {"method": "r²SCAN+U", "program": "dft", "energy_above_hull_meV_per_atom": 0, "band_gap_eV": 1.28, "magnetic_order": "antiferromagnetic"}, "run_times": {"this_property": ["HSE06 single point with band energies (20 atoms, 36 k-points, bands at 6 k-points, spin-polarised): 83 s on 16 vCPUs (Intel Xeon)."]}}